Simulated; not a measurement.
{"formula": "Y2HfCu4Ge4", "space_group": "Immm", "property": "plasma frequency and Fermi velocity", "method": {"name": "r²SCAN", "program": "The DFT code and BoltzTraP2 26.3.1", "known_error": "In our tests on 28 metals, its plasma frequencies missed the measured ones by 13% in the median and were mostly too high, most of all in the magnets Fe and FeSn, at 1.7 and 2.6 times the measured."}, "notes": ["BoltzTraP2 interpolated the bands from 4063 irreducible k-points. The sums over the Fermi surface are at 300 K, without spin–orbit coupling. The plasma frequency is Drude's, unscreened. All electrons are taken to have one mean free path λ, which isn't calculated. Correlations that make electrons heavier are left out."], "values": {"plasma_frequency_eV": 3.39, "rms_fermi_velocity_1e5_m_per_s": 5.27, "resistivity_times_mean_free_path_1e-16_ohm_m2": 25.3, "lowest_plasma_frequency_eV": 2.57, "highest_plasma_frequency_eV": 3.86, "resistivity_times_mean_free_path_along_best_axis_1e-16_ohm_m2": 21.9, "resistivity_times_mean_free_path_along_worst_axis_1e-16_ohm_m2": 35.5}, "structure": {"cell": {"a": 4.159, "b": 6.495, "c": 13.62}, "sites": [["Y", "4i", 0, 0, 0.3707], ["Hf", "2b", 0, 0.5, 0.5], ["Cu", "8l", 0, 0.1896, 0.17], ["Ge", "4g", 0, 0.2947, 0], ["Ge", "4j", 0.5, 0, 0.2122]], "relaxed_in": "r²SCAN", "starting_structure": "a calculated one, made by putting other elements into a structure from the Materials Project or the Crystallography Open Database and relaxing it with the learned potential PET-OMat"}, "ground_state": {"method": "r²SCAN", "program": "dft", "energy_above_hull_meV_per_atom": 34, "magnetic_order": "none"}, "notes_on_the_results": {"notes": ["The plasma frequency is 3.86 eV along a, 3.61 along b and 2.57 along c, with a root mean square of 3.39. On their own k-mesh, these sums have 0.26 states per eV and atom at the Fermi level.", "The resistivity times λ is 21.9 × 10⁻¹⁶ Ω m² along a, 22.4 along b and 35.5 along c, with a harmonic mean of 25.3."]}, "run_times": {"this_property": ["r²SCAN single point with band energies, 13 runs (11 atoms, 240 k-points): from 8 s (bands at 77 k-points) to 35 s (bands at 636 k-points) on 16 vCPUs, summing to 4.9 min.", "BoltzTraP2, band interpolation and Boltzmann transport, 4 runs (11 atoms, 4 bands): from 4 s (77 irreducible k-points) to 10 s (1,272 irreducible k-points) on 4 vCPUs (Intel Xeon), summing to 24 s.", "BoltzTraP2, band interpolation and Boltzmann transport (11 atoms, 4 bands, 4,063 irreducible k-points): 50 s on 32 vCPUs (Intel Xeon).", "Together these used 1.8 vCPU-hours."]}}